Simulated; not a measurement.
{"material": "a (001) superlattice of rock-salt SrO and BaO, with 2 and 1 planes of cations in turn, stress-free", "wanted": "its energy against competing phases", "series": ["a (001) superlattice of rock-salt SrO and BaO, stress-free: the number of planes of each changes", "a (hkl) superlattice of rock-salt SrO and BaO, with 2 and 1 planes of cations in turn, stress-free: the layers' plane changes"], "method": "Plane-wave PAW DFT in VASP 6.6.1 (a patched build, r10), at 0 K and without spin, in a neutral periodic cell, Sr₈Ba₄O₁₂. It has a cutoff of 600 eV, mostly the GW potentials, a correction for Pulay stress, and 9 k-points, moved a quarter of a step off Γ. The learned potential PET-MAD searched for distortions from 34 shaken starts, and PBEsol relaxed its lowest minimum. Each functional relaxed the atoms and the lattice itself, and went on downhill wherever a vibration at Γ was unstable, alone or with a strain, whose stiffness was taken from the learned potential. So only distortions with this cell's period were tried. Each other phase has its own search and relaxations, in a cell and on a k-mesh of its own. HSE06's energies are for the r²SCAN+rVV10 structures, as PBEsol's on a fine k-mesh plus the hybrid's change from it on a coarse one.", "definitions": "A formula unit is that of the undoped host, SrO, with its share of any added or missing atoms. Energies have no zero-point or thermal part, and no surfaces. A cell's framework is the bonds of the cations on Sr's sites, up to 1.3 times each one's mean length. The cell counts as its phase while it keeps most of the ideal framework's bonds, gains few others, and keeps roughly its shape, so it may be tilted, distorted, or rebuilt around a dopant. Coordinations are Hoppe's effective ones. Other compounds of these elements, which weren't tried, may lie lower.", "known_errors": ["Against measurements, where the first method is judged by marks that were set beforehand.", "Whether (Be,Mg)O films grow as rock salt or as wurtzite, in r²SCAN+rVV10, PBEsol, the LDA and HSE06: it's right in 2, 2, 2 and 2 of 2 (mark 100%). That passes.", "No superlattice has a check against measurements.", "No energy of splitting has a check against measurements.", "In four cases, finer k-meshes moved these energies by up to 1.5 meV per formula unit (6% of that difference), and HSE06's by up to 4 meV (1% of that one).", "The learned potential slightly favours polar forms. Of the first 135 cells that were searched again from another seed, two ended lower, by 1 and 4 meV per formula unit. "], "a_formula_unit_could_split_into": {"rock-salt SrO": 0.667, "rock-salt BaO": 0.333}, "its energy over the compounds into which it could split, in meV per formula unit": {"r²SCAN+rVV10": 73.3, "PBEsol": 63.2, "LDA": 70.8, "HSE06": 67.0, "methods_agree_on_the_sign": "yes"}, "each_phase_in_r²SCAN+rVV10": {"rock-salt": {"space_group": "I4/mmm", "a_b_c_A": [5.289, 5.289, 5.275], "volume_per_formula_unit_A3": 36.89, "mean_bond_A_and_coordination": {"Sr": [2.618, 5.9], "Ba": [2.671, 6.0]}, "framework's_bonds": {"ideal": 72, "lost": 0, "new": 0}, "largest_shift_from_an_ideal_site_A": 0.1, "HSE06_gap_eV": 3.67}, "rock-salt SrO": {"space_group": "Fm-3m", "a_b_c_A": [5.142, 5.142, 5.142], "volume_per_formula_unit_A3": 33.99, "mean_bond_A_and_coordination": {"Sr": [2.571, 6.0]}, "framework's_bonds": {"ideal": 48, "lost": 0, "new": 0}, "largest_shift_from_an_ideal_site_A": 0.0, "HSE06_gap_eV": 4.81}, "rock-salt BaO": {"space_group": "Fm-3m", "a_b_c_A": [5.521, 5.521, 5.521], "volume_per_formula_unit_A3": 42.08, "mean_bond_A_and_coordination": {"Ba": [2.761, 6.0]}, "framework's_bonds": {"ideal": 48, "lost": 0, "new": 0}, "largest_shift_from_an_ideal_site_A": 0.0, "HSE06_gap_eV": 3.31}}, "run_times": ["a search with the learned potential PET-MAD, 3 runs (16 to 24 atoms): 40 to 50 s each on 16 vCPUs (AMD EPYC).", "PBEsol relaxation in VASP, 6 runs (16 to 24 atoms): 122 to 399 s each on 16 vCPUs (AMD EPYC, Intel Xeon).", "PBEsol forces on displaced atoms in VASP, 3 runs (16 to 24 atoms): 356 to 1,600 s each on 16 vCPUs (AMD EPYC).", "r²SCAN+rVV10 relaxation in VASP, 3 runs (16 to 24 atoms): 870 to 1,218 s each on 16 vCPUs (AMD EPYC, Intel Xeon).", "PBEsol permittivity and Born charges by perturbation theory in VASP, 4 runs (16 to 24 atoms): 752 to 1,234 s each on 16 vCPUs (AMD EPYC).", "r²SCAN+rVV10 forces on displaced atoms in VASP, 5 runs (16 to 24 atoms): 647 to 1,448 s each on 16 vCPUs (AMD EPYC).", "r²SCAN+rVV10 relaxation under constant forces in VASP (24 atoms): 1,350 s on 16 vCPUs (AMD EPYC).", "r²SCAN+rVV10 levels on a fine mesh in VASP (24 atoms): 656 s on 16 vCPUs (Intel Xeon).", "PBEsol relaxation under constant forces in VASP (24 atoms): 385 s on 16 vCPUs (AMD EPYC).", "PBEsol levels on a fine mesh in VASP, 4 runs (16 to 24 atoms): 141 to 689 s each on 16 vCPUs (AMD EPYC, Intel Xeon).", "LDA relaxation in VASP, 4 runs (16 to 24 atoms): 287 to 1,207 s each on 16 vCPUs (AMD EPYC).", "LDA forces on displaced atoms in VASP, 3 runs (16 to 24 atoms): 158 to 523 s each on 16 vCPUs (AMD EPYC, Intel Xeon).", "LDA permittivity and Born charges by perturbation theory in VASP (24 atoms): 1,026 s on 16 vCPUs (AMD EPYC).", "LDA relaxation under constant forces in VASP (24 atoms): 475 s on 16 vCPUs (Intel Xeon).", "LDA levels on a fine mesh in VASP (24 atoms): 586 s on 16 vCPUs (AMD EPYC).", "HSE06 single point in VASP, 3 runs (16 to 24 atoms): 338 to 793 s each on 32 vCPUs (AMD EPYC, Intel Xeon).", "dielectric-dependent hybrid single point in VASP (24 atoms): 617 s on 32 vCPUs (Intel Xeon)."]}